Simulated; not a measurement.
{"formula": "RhIrPd2", "space_group": "R3m", "property": "Mössbauer parameters", "of": {"nucleus": "193Ir"}, "method": {"name": "r²SCAN", "program": "dft", "known_error": "These runs use's own PAW data, which differ from the ground state's."}, "notes": ["Spin–orbit coupling is left out, which can move the gradients at and beside Ir. In our tests it moved some heavy elements' by next to nothing, and Bi's in Bi₂Se₃ by over half.", "The line was fitted to shifts from −2.26 to +0.26 mm/s, so one outside that range may be further off."], "values": {"sites": {"Ir": {"isomer_shift_mm_per_s": 0.28, "quadrupole_splitting_mm_per_s": 1.07, "Vzz_1e21_V_per_m2": 6.93, "asymmetry": 0, "Vzz_axis": "along c"}}}, "structure": {"cell": {"a": 2.731, "c": 26.796}, "sites": [["Rh", "3a", 0, 0, 0], ["Ir", "3a", 0, 0, 0.254], ["Pd", "3a", 0, 0, 0.4177], ["Pd", "3a", 0, 0, 0.8364]], "relaxed_in": "r²SCAN", "starting_structure": "a calculated one from the Alexandria database"}, "ground_state": {"method": "r²SCAN", "program": "dft", "energy_above_hull_meV_per_atom": 76, "magnetic_order": "none"}, "notes_on_the_results": {"notes": ["The parameters are for atoms at rest. Velocities are for the γ ray of 73 keV. The splitting has the sign of eQVzz, for the ground level's tabulated quadrupole moment Q of +751 mb (Stone, IAEA, INDC(NDS)-0833, 2021).", "By Löwdin's projections in the DFT code, Ir's d orbitals hold 7.83 electrons, and dxy + dx²−y² − (dxz + dyz)/2 − dz² is 0.00, with z along the axis of Vzz. These counts move charge from anions to cations, so they compare only between sites with like neighbours, and to about 0.03 electron. A positive imbalance makes Vzz more positive, but uneven p orbitals, which aren't counted, often outweigh it.", "The isomer shift is against Ir metal, from the density at the nucleus by a straight line that is fitted to the measured shifts of 7 sites. So few sites make the known error itself unsure, and five of them are complex ions, which we calculated in salts of our own choice."]}, "run_times": {"this_property": ["r²SCAN single point with electric field gradients (4 atoms, 21,296 k-points): 2.1 min on 4 vCPUs (Intel Xeon).", "r²SCAN single point with electric field gradients on a coarser k-mesh as a check (4 atoms, 6,912 k-points): 43 s on 4 vCPUs (Intel Xeon).", "r²SCAN single point (4 atoms, 3,456 k-points): 69 s on 4 vCPUs (Intel Xeon).", "Together these used 16 vCPU-minutes."]}}